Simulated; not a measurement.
{"formula": "MgO", "space_group": "Fm-3m", "property": "point defect", "of": {"defect": "Zn on Mg's site"}, "method": {"name": "HSE06 supercell at one k-point, with the atoms relaxed from where r²SCAN left them after a search in PBEsol, and corrected for its size, with r²SCAN's changes of energy in a larger supercell of 160 atoms", "program": "VASP 6.6.1, with our DFT code for the band gap and the permittivities, and pydefect 0.10.1 for the correction", "known_error": "This sort of defect wasn't checked systematically, but donors' levels deeper than 0.1 eV were 0.3 eV from measured ones on average, and anion vacancies' 0.5 eV; it binds localised holes less deeply than our study in r²SCAN, by up to 2 eV in the widest gaps; those tests had no larger supercell and no relaxation in the hybrid."}, "notes": ["An electron that might trap itself beside it wasn't sought.", "The remaining notes are on the crystal's structure and ground state.", "The gap in r²SCAN is typically 20 to 30% too narrow, by our tests."], "caution": "Some of these results are doubtful; see the notes after them.", "values": {"stable_charges": null, "transition_levels": null}, "structure": {"cell": {"a": 4.204}, "sites": [["Mg", "4a", 0, 0, 0], ["O", "4b", 0.5, 0.5, 0.5]], "relaxed_in": "r²SCAN", "starting_structure": "a measured one from the Crystallography Open Database"}, "ground_state": {"method": "r²SCAN", "program": "our DFT code", "energy_above_hull_meV_per_atom": 0, "magnetic_order": "none"}, "notes_on_the_results": {"notes": ["Charges from +2 to −2 were calculated, in a supercell of 78 atoms whose images lie 9.9 Å apart. There, at one mean-value k-point, away from Γ, VASP relaxed 13 defect structures with PBEsol, and then, with r²SCAN, the best at each charge that the defect held. A relaxation stops, often at its first step in the second functional, once it is predicted to gain under 4 meV more in the first or 8 meV in the second, and that gain is counted. One that runs out of steps may have up to 50 meV left. The size correction (after Kumagai and Oba) uses a static permittivity of 9.8.", "VASP then relaxed the perfect cell and six of the defect's structures in HSE06, on the same lattice. The perfect cell's atoms hardly moved. The valence-band top is the perfect cell's highest level, moved by r²SCAN's step from its k-point to the true top, and the gap of 6.5 eV is HSE06's by our DFT code.", "With r²SCAN, VASP also relaxed the states that are stable or nearly so in a larger supercell, of 160 atoms whose images lie 12.6 Å apart, and corrected them likewise. That changed their energies by +0.01 eV at +1 and 0.00 eV at 0. HSE06 wasn't run in that cell, and its energies at those charges are given the same changes.", "Its levels in HSE06 aren't settled, since the study in r²SCAN, with self-interaction taken out, traps a hole on it, and the hybrid binds it less than that study does, and by under 0.6 eV if at all, starting from a structure from that study.", "Counting from the valence-band top, the study from r²SCAN's energies, in the same gap, has (+1/0) at 0.94 eV. That study's energy at a charge of +1 isn't plain r²SCAN's, whose self-interaction tends to spread a carrier. The trapped hole's energy is taken from its orbital, as calculated in the same structure without that carrier.", "These further numbers aren't settled. By HSE06's own states, at +2, +1, 0, −1 and −2, (+1/0) lies 0.07 eV above the valence-band top.", "The remaining notes are on the crystal's structure and ground state.", "Learned potentials relaxed some other structures of this formula and put them higher, and DFT didn't calculate them, so one may still be lower."]}, "run_times": {"this_property": ["Our DFT code, r²SCAN single point (2 atoms, 8×8×8 k-mesh): 4 s on 4 vCPUs (Intel Xeon).", "Our DFT code, HSE06 single point (2 atoms, 7×7×7 k-mesh): 2 s on 16 vCPUs (Intel Xeon).", "Our DFT code, r²SCAN single point with band energies (2 atoms, 10×10×10 k-mesh, bands at 4 k-points): 6 s on 4 vCPUs (Intel Xeon).", "Our DFT code, r²SCAN DFPT Γ-point phonons, permittivity and Born charges with their ground state (2 atoms, 8×8×8 k-mesh, 8×8×8 k-mesh for the density and further k-points of its own for the field's response): 7 s on 4 vCPUs (Intel Xeon).", "pydefect, finite-size charge corrections, 26 runs: 2 to 3 s each on 4 vCPUs, summing to 56 s.", "Its runs, timed or not, include those on the perfect crystal, and the semilocal search for the defect's structures."]}}